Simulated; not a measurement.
{"formula": "BaCaZn", "space_group": "I4mm", "property": "relaxed structure and formation energy", "method": {"name": "r²SCAN", "program": "dft", "known_error": "On alloys and other crystals with few anions or none in our tests, it missed measured formation enthalpies by 0.05 eV per atom and volumes by 1.5% on average. Its competing phases and elements may have used any of our builds. Put on one zero, their energies agreed within 0.13 meV per atom in nine of ten, but about one magnetic run in fifty ended in another state."}, "notes": ["A learned potential took the relaxation's first steps, and DFT finished it. No distortion of lower symmetry was looked for, except any that an order of spins or orbitals brings, so the crystal may be unstable against one.", "The hull is built from a list of measured and predicted phases of these elements, in the same method. Most of those were relaxed by a learned potential and then loosely by DFT, which in a few left the potential's cell as it was.", "The states at the Fermi level are averaged over about 0.1 eV.", "The formation energy is relative to bcc Ba, fcc Ca and hcp Zn."], "caution": "Some of these results are doubtful; see the notes after them.", "structure": {"cell": {"a": 3.923, "c": 14.239}, "sites": [["Ba", "2a", 0, 0, 0], ["Ca", "2a", 0, 0, 0.2587], ["Zn", "2a", 0, 0, 0.6493]], "relaxed_in": "r²SCAN", "before_relaxation": {"source": "a calculated one from the Open Quantum Materials Database", "space_group": "I4mm", "cell": {"a": 3.916, "c": 13.87}, "sites": [["Ba", "2a", 0, 0, 0], ["Ca", "2a", 0, 0, 0.2691], ["Zn", "2a", 0, 0, 0.6552]]}}, "values": {"formation_energy_eV_per_atom": -0.136, "energy_above_hull_meV_per_atom": 31, "cohesive_energy_eV_per_atom": 2.0, "band_gap_eV": 0.0, "states_at_fermi_level_per_eV_per_atom": 0.7, "unenhanced_sommerfeld_coefficient_mJ_per_K2_per_mol_of_atoms": 1.64, "density_g_per_cm3": 3.68, "volume_Å3_per_atom": 36.51, "magnetic_order": "ferromagnetic", "kind_of_order_is_decided_in_this_method": false, "net_moment_μB_per_formula_unit": 0.1, "dimensions_of_bonding": 3, "is_polar": true, "nearest_neighbours_Å": {"Ca–Zn": 3.18, "Ba–Zn": 3.49}, "neighbours": {"Ba": "4 Zn at 3.49 Å, 5 Ca (1 at 3.68 and 4 at 4.42 Å) and 4 Ba at 3.92 Å", "Ca": "4 Zn at 3.18 Å, 5 Ba (1 at 3.68 and 4 at 4.42 Å) and 4 Ca at 3.92 Å", "Zn": "4 Ca at 3.18 Å and 4 Ba at 3.49 Å"}, "shortest_distances_of_other_pairs_Å": {"Zn–Zn": 3.92}, "lowest_mixture_of_other_formulas": [{"formula": "CaZn", "space_group": "Pnma", "share_of_atoms": 0.667, "formation_energy_eV_per_atom": -0.252, "structure_is_by_analogy": true}, {"formula": "Ba", "share_of_atoms": 0.333}], "energy_above_that_mixture_meV_per_atom": 31}, "notes_on_the_results": {"notes": ["Another structure of this formula, one from Alexandria in space group Cmcm, lies 9 meV per atom below the crystal. That structure has a formation energy of −0.145 eV per atom and 39.3 Å³ per atom, and is listed with 6 atoms in its primitive cell. On its own mesh of k-points, that structure's gap is zero in r²SCAN.", "The magnetic order is undecided, since no order with opposed spins was tried. DFT often gives a metal weak moments that the real one lacks, so this one's may not be real."]}, "run_times": {"relaxation_and_ground_state": ["The learned potential PET-MAD, first guess at the structure, which DFT may not use (3 atoms): 9 s on 4 vCPUs (Intel Xeon).", "r²SCAN single point, 4 runs (3 atoms): from 6 s (400 k-points, light settings) to 20 s (400 k-points, spin-polarised, light settings) on 4 vCPUs, summing to 44 s.", "r²SCAN relaxation (3 atoms, 400 k-points, 5 steps): 15 s on 4 vCPUs (Intel Xeon).", "r²SCAN relaxation, 2 runs (3 atoms, 1,944 k-points): 11 s (5 steps) and 22 s (spin-polarised, 6 steps) on 16 vCPUs (AMD EPYC).", "r²SCAN single point with band energies (3 atoms, 1,944 k-points, bands at 184 k-points, spin-polarised): 19 s on 16 vCPUs (AMD EPYC).", "Together these used 18 vCPU-minutes."]}}